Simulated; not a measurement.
{"formula": "Ca2Ir2ZnIn3", "space_group": "Cm", "property": "Mössbauer parameters", "of": {"nucleus": "193Ir"}, "method": {"name": "r²SCAN", "program": "dft", "known_error": "These runs use's own PAW data, which differ from the ground state's."}, "notes": ["Spin–orbit coupling is left out, which can move the gradients at and beside Ir and In. In our tests it moved some heavy elements' by next to nothing, and Bi's in Bi₂Se₃ by over half."], "values": {"sites": {"Ir1": {"isomer_shift_mm_per_s": 0.46, "quadrupole_splitting_mm_per_s": -1.54, "Vzz_1e21_V_per_m2": -9.26, "asymmetry": 0.69, "Vzz_axis": "at 58° to its shortest bond (to Zn)"}, "Ir2": {"isomer_shift_mm_per_s": 0.43, "quadrupole_splitting_mm_per_s": -1.51, "Vzz_1e21_V_per_m2": -9.15, "asymmetry": 0.65, "Vzz_axis": "at 35° to its shortest bond (to Zn)"}}, "mean_isomer_shift_mm_per_s": 0.44}, "structure": {"cell": {"a": 10.454, "b": 4.206, "c": 7.843, "beta": 90.14}, "sites": [["Ca", "2a", 0, 0, 0], ["Ca", "2a", 0.1296, 0, 0.5238], ["Ir", "2a", 0.2791, 0, 1.001], ["Ir", "2a", 0.8427, 0, 0.511], ["Zn", "2a", 0.7247, 0, 0.8135], ["In", "2a", 0.4153, 0, 0.3063], ["In", "2a", 0.4157, 0, 0.7079], ["In", "2a", 0.7068, 0, 0.2031]], "relaxed_in": "r²SCAN", "starting_structure": "a calculated one from the Open Quantum Materials Database"}, "ground_state": {"method": "r²SCAN", "program": "dft", "energy_above_hull_meV_per_atom": 39, "magnetic_order": "none"}, "notes_on_the_results": {"notes": ["The parameters are for atoms at rest. Velocities are for the γ ray of 73 keV. The splitting has the sign of eQVzz, for the ground level's tabulated quadrupole moment Q of +751 mb (Stone, IAEA, INDC(NDS)-0833, 2021). A site's number counts its element's sites in the structure's order.", "By Löwdin's projections in the DFT code, Ir1's d orbitals hold 8.39 electrons, and dxy + dx²−y² − (dxz + dyz)/2 − dz² is +0.09, with z along the axis of Vzz; Ir2's d orbitals hold 8.35 electrons, and dxy + dx²−y² − (dxz + dyz)/2 − dz² is +0.08, with z along the axis of Vzz. These counts move charge from anions to cations, so they compare only between sites with like neighbours, and to about 0.03 electron. A positive imbalance makes Vzz more positive, but uneven p orbitals, which aren't counted, often outweigh it.", "The isomer shift is against Ir metal, from the density at the nucleus by a straight line that is fitted to the measured shifts of 7 sites. So few sites make the known error itself unsure, and five of them are complex ions, which we calculated in salts of our own choice."]}, "run_times": {"this_property": ["r²SCAN single point with electric field gradients (8 atoms, 2,240 k-points): 91 s on 16 vCPUs (Intel Xeon).", "r²SCAN single point with electric field gradients on a coarser k-mesh as a check (8 atoms, 1,024 k-points): 2.1 min on 4 vCPUs (Intel Xeon).", "r²SCAN single point (8 atoms, 540 k-points): 38 s on 16 vCPUs (Intel Xeon).", "Together these used 43 vCPU-minutes."]}}